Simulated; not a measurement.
{"property": "XPS core-level shifts at a defect", "host": "β-Ga₂O₃", "formula": "Ga2O3", "space_group": "C2/m", "defect": "Li on a site of Ga next to Li on a site of Ga", "symbol": "Li_Ga–Li_Ga(0)", "charge": 0, "series": ["Core-level shifts of Li in β-Ga₂O₃", "Core-level shifts of the host's atoms around a guest on a site of Ga next to Li on a site of Ga in β-Ga₂O₃"], "method": "Every value is calculated by DFT, and not measured, in the plane-wave PAW program VASP 6.6.1. The cell has 170 sites, on a lattice from r²SCAN in our DFT code, with one mean-value k-point, a cutoff of 410 eV, a finer grid for the density than usual and the PAW files Ga_d_GW, Li_GW and O. The start is the lowest state of this charge in an earlier search of many sites, shapes and spins, in r²SCAN and HSE06. Its relaxation is in the meta-GGA r²SCAN, as a closed shell. That state's bonds, charges and core levels are used to choose at most three atoms, within 5.5 Å of the defect. On that structure, r²SCAN, the screened hybrid HSE06 and the GGA PBEsol give each one's binding energy as the difference of two total energies (ΔSCF), without and with a whole core hole. Its electron leaves the cell, the valence electrons relax, and the atoms and the other core electrons are held. The hole has no spin, and there is no spin–orbit coupling. Such an energy holds a constant of the PAW file, so only its shift is given, from a reference in the same supercell. Our own code aligns each cell with the perfect one by its far atoms' core levels, and takes out the potential of a charged defect's images, as Kumagai and Oba's point charges (Phys. Rev. B 89, 195205) in the crystal's calculated static permittivity. Bader charges are from critic2, with the smooth valence density summed in the whole density's basins, so they can differ from all-electron ones. The warm-ups start from neutral atoms' density, which in a charged cell draws a harmless warning from VASP's mixer (BRMIX).", "definitions": "A positive shift is to a higher binding energy. It's that between two peaks of one sample, with one Fermi level, in the limit of few defects. A defect that moves the Fermi level also moves all the peaks together, which isn't counted. A charged defect's own potential is counted, with no screening by free carriers or by a nearby defect of the other sign. The initial-state part is from the Kohn–Sham core level in the ground state, and the screening part is the rest, which is negative where the electrons screen the hole better than at the reference. The final state is the one that an SCF with a closed shell reached, and there are no satellites, widths or intensities. Few atoms lie beside a dilute defect, so a shift doesn't show that its peak could be seen. A small v is a vacancy.", "lab_check": "This method missed its lab check, whose mark was a mean miss of 25%. On 36 shifts of a host's atom with one or two known bonds changed, r²SCAN's mean miss was 0.63 eV, or 56% of the measured shifts' mean size (59% in HSE06 and 52% in PBEsol). Of the 34 that were measured at 0.3 eV or more, it gave 33 the right sign and 1 almost no shift, but it gave the smaller shift of Si–H in silicon the wrong sign. All are lines of O, C, Si, Ge or As, so no metal's line was checked, and none was measured at a lone defect in a bulk crystal. They are of the same bond at a surface, at an interface or in a film, where its strain, screening and charge differ. Our shift was too large in 13 of the 14 where our defect was charged (mostly O–H), and too small in 15 of the 22 where it was neutral. On 6 shifts between two forms of a guest, mostly in heavily doped or implanted samples, r²SCAN's mean miss was 2.55 eV (89%), with every sign right. Most of that miss is from two shifts in SiO₂ between forms of opposite charge, which it made about 2.5 times too large.", "known_error": "In our tests in r²SCAN, a cell about twice as large moved 35 shifts at 16 charged defects by a mean 0.02 eV (1.5% of their mean size) and at most 0.08, and 12 shifts at 6 neutral ones by a mean 0.04 eV (6%) and at most 0.15, at a deep defect in silicon. A cutoff of 600 eV with harder PAW files for the light elements moved 20 shifts by a mean 0.01 eV (0.7%). Like atoms' core levels in the perfect cells differ by up to 0.04 eV, and mostly by under 0.01, so a shift of under 0.1 eV means little. Searching 61 defects again, with three times the random moves, found a lower state at 7 of their 183 stable charges (4%).", "lines": [{"line": "Li 1s", "atom": "Li1", "which": "the defect's own Li", "neighbours_in_r²SCAN": "4 O at 1.85 to 2.05 Å", "Bader_charge_in_r²SCAN_e": 0.86, "against": "the line of Li_Ga(-2) in the same crystal", "shift_eV": {"r²SCAN": 1.22, "HSE06": 1.29, "PBEsol": 1.24}, "agreement_between_methods": "The three methods agree on the sign. They span 0.07 eV, or 6% of their mean size.", "parts_in_r²SCAN_eV": {"initial_state": 1.27, "screening": -0.05}, "alignment_and_images_included_in_r²SCAN_eV": 0.52, "reference_sites_in_r²SCAN": [{"neighbours": "6 O at 1.98 to 2.26 Å", "Bader_charge_e": 0.87}]}, {"line": "O 1s", "atom": "O9", "which": "the O whose bonds the defect changes most, or one of several such, which is on or near a site of its own, 2.1 Å from the nearest part of the defect", "neighbours_in_r²SCAN": "1 O at 1.50 Å, 2 Ga at 1.96 to 2.14 Å and 1 Li at 2.05 Å", "Bader_charge_in_r²SCAN_e": -0.71, "against": "the line of O on the same kind of site in the perfect crystal", "note": "With the hole the lowest empty level lies only 0.13 eV in r²SCAN and 0.09 eV in PBEsol above the highest filled one, at this k-point. So some charge may have fallen towards that hole, or another final state may lie close by, and this shift is less sure.", "shift_eV": {"r²SCAN": 2.22, "HSE06": 2.49, "PBEsol": 2.05}, "shift_from_the_mean_line_of_all_its_sites_eV": {"r²SCAN": 2.34, "HSE06": 2.62, "PBEsol": 2.16}, "agreement_between_methods": "The three methods agree on the sign. They span 0.44 eV, or 20% of their mean size.", "parts_in_r²SCAN_eV": {"initial_state": 2.55, "screening": -0.33}, "alignment_and_images_included_in_r²SCAN_eV": -0.17, "reference_sites_in_r²SCAN": [{"share": 0.33, "neighbours": "4 Ga at 1.87 to 2.08 Å", "Bader_charge_e": -1.31, "shift_from_the_mean_eV": 0.1}, {"is_this_atom's": true, "share": 0.33, "neighbours": "3 Ga at 1.84 to 1.94 Å", "Bader_charge_e": -1.3, "shift_from_the_mean_eV": 0.12}, {"share": 0.33, "neighbours": "3 Ga at 1.84 to 1.94 Å", "Bader_charge_e": -1.3, "shift_from_the_mean_eV": -0.22}]}, {"line": "O 1s", "atom": "O3", "which": "of the O at and around the defect, the one with the largest negative initial-state shift, which is on or near a site of its own, 1.8 Å from the nearest part of the defect", "neighbours_in_r²SCAN": "1 Li at 1.85 Å and 2 Ga at 1.87 Å", "Bader_charge_in_r²SCAN_e": -1.34, "against": "the line of O on the same kind of site in the perfect crystal", "shift_eV": {"r²SCAN": -1.26, "HSE06": -1.29, "PBEsol": -1.22}, "shift_from_the_mean_line_of_all_its_sites_eV": {"r²SCAN": -1.48, "HSE06": -1.52, "PBEsol": -1.44}, "agreement_between_methods": "The three methods agree on the sign. They span 0.07 eV, or 6% of their mean size.", "parts_in_r²SCAN_eV": {"initial_state": -1.28, "screening": 0.02}, "alignment_and_images_included_in_r²SCAN_eV": -0.17, "reference_sites_in_r²SCAN": [{"share": 0.33, "neighbours": "4 Ga at 1.87 to 2.08 Å", "Bader_charge_e": -1.31, "shift_from_the_mean_eV": 0.1}, {"share": 0.33, "neighbours": "3 Ga at 1.84 to 1.94 Å", "Bader_charge_e": -1.3, "shift_from_the_mean_eV": 0.12}, {"is_this_atom's": true, "share": 0.33, "neighbours": "3 Ga at 1.84 to 1.94 Å", "Bader_charge_e": -1.3, "shift_from_the_mean_eV": -0.22}]}], "structure_in_r²SCAN": {"shape": "One Li lies on a 4-fold site of Ga, with 4 O at 1.85 to 2.05 Å. One Li lies on a 4-fold site of Ga, with 4 O at 1.85 to 2.05 Å. Those two atoms are 3.56 Å apart. Of the host's other atoms, these have drawn together: O–O from 2.81 to 1.50 Å and O–O from 2.81 to 1.50 Å. The site of Ga that holds Li is of kind 1 of 2, which has 4 O at 1.84 to 1.87 Å in the perfect crystal. The site of Ga that holds Li is of kind 1 of 2, which has 4 O at 1.84 to 1.87 Å in the perfect crystal.", "largest_force_eV_per_Å": 0.03, "triplet_above_the_closed_shell_at_this_structure_and_k_point_eV": 3.25, "nearest_and_most_shifted_atoms": {"columns": "atom, x, y and z (Å from the defect's middle), Bader charge (e), and initial-state shift (eV; Ga 2p, Li 1s and O 1s) from its own site in the perfect crystal, or for one of the defect's own atoms from its reference", "rows": ["Li1 -0.809 -0.005 -1.586 +0.86 +1.27", "Li2 0.810 0.005 1.586 +0.86 +1.27", "O3 -1.090 -0.002 -3.413 -1.34 -1.28", "O4 1.090 0.003 3.415 -1.34 -1.28", "O5 2.172 -0.002 0.325 -1.31 -0.97", "O6 -2.173 0.003 -0.325 -1.31 -0.97", "O7 -0.175 1.584 0.727 -0.71 +2.54", "O8 0.176 -1.584 -0.727 -0.71 +2.54", "O9 -0.167 -1.583 0.732 -0.71 +2.55", "O10 0.168 1.583 -0.731 -0.71 +2.55", "Ga11 -0.748 -3.064 -1.606 +1.90 +0.44", "Ga12 0.750 3.066 1.607 +1.90 +0.44", "Ga13 0.761 -3.061 1.612 +1.90 +0.46", "Ga14 -0.761 3.062 -1.609 +1.90 +0.47", "Ga15 3.918 0.005 1.105 +1.99 -0.21", "Ga16 -3.920 -0.006 -1.106 +1.99 -0.21"]}, "references": {"Li_Ga(-2)": "One Li lies on a 6-fold site of Ga, with 6 O at 1.98 to 2.26 Å. The site of Ga that holds Li is of kind 2 of 2, which has 6 O at 1.94 to 2.07 Å in the perfect crystal."}, "primitive_cell_Å": ["0.0000 3.0398 0.0000", "-1.3888 0.0000 5.6410", "6.1283 -1.5199 0.0022"], "supercell_matrix": [[-2, -2, -1], [-4, 1, 0], [1, -1, -2]], "nearest_image_Å": 12.6}, "run_times": ["r²SCAN relaxation in VASP, with core levels and a triplet's single point, 2 runs (170 atoms): 1,922 to 1,984 s each on 16 vCPUs (AMD EPYC, Intel Xeon).", "r²SCAN relaxation of the perfect cell in VASP, with core levels (170 atoms): 1,010 s on 16 vCPUs (AMD EPYC).", "r²SCAN single point in VASP, and its Bader charges in critic2, 3 runs (170 atoms): 614 to 765 s each on 16 vCPUs (AMD EPYC, Intel Xeon).", "r²SCAN single points without a core hole and with each, in VASP, from a semilocal warm-up, 3 runs (170 atoms): 1,488 to 2,417 s each on 16 vCPUs (AMD EPYC).", "HSE06 single point without a core hole, in VASP, from a semilocal warm-up, 3 runs (170 atoms): 2,408 to 3,928 s each on 16 vCPUs (AMD EPYC).", "HSE06 single point with a core hole, in VASP, from a semilocal warm-up, 7 runs (170 atoms): 2,647 to 3,860 s each on 16 vCPUs (AMD EPYC, Intel Xeon).", "PBEsol single points without a core hole and with each, in VASP, from a semilocal warm-up, 3 runs (170 atoms): 421 to 1,169 s each on 16 vCPUs (AMD EPYC, Intel Xeon).", "PBEsol single point without a core hole, in VASP, from a semilocal warm-up (170 atoms): 371 s on 16 vCPUs (AMD EPYC)."]}